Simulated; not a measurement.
{"formula": "AgAlS2", "space_group": "I-42d", "property": "relaxed structure and ground state", "method": {"name": "optB86b-vdW", "program": "VASP 6.6.1", "in_general": "The crystal is relaxed with density functional theory in VASP, a plane-wave PAW code, using optB86b-vdW, a nonlocal van der Waals functional, with spin. DFT starts from a learned potential's guess (PET-MAD or PET-OMat) where that lies near the starting structure, and from the starting structure too where the guess goes far. A few collinear magnetic orders are tried wherever a moment survives, and the relaxation keeps the starting symmetry unless such an order lowers it. All this is at 0 K, for perfectly ordered crystals, without zero-point energy, spin–orbit coupling or a Hubbard U. VASP gives the energies, forces and stresses, and our own optimiser moves the atoms and the cell, with the stress corrected for the finite cutoff."}, "structure": {"cell": {"a": 5.714, "c": 10.373}, "sites": [["Ag", "4a", 0, 0, 0], ["Al", "4b", 0, 0, 0.5], ["S", "8d", 0.2918, 0.25, 0.125]], "relaxed_in": "optB86b-vdW", "starting_structure": "a measured one from the Crystallography Open Database", "before_relaxation": {"space_group": "I-42d", "cell": {"a": 5.695, "c": 10.26}, "sites": [["Ag", "4a", 0, 0, 0], ["Al", "4b", 0, 0, 0.5], ["S", "8d", 0.3, 0.25, 0.125]]}}, "values": {"volume_Å3_per_atom": 21.17, "density_g_per_cm3": 3.9, "formation_energy_eV_per_atom": -0.8, "band_gap_eV": 1.91, "least_direct_gap_eV": 1.91, "magnetic_order": "none"}, "measured": ["Measured at an unlisted temperature: a = 5.695 Å and c = 10.260 Å (Hahn et al., Zeitschrift für anorganische und allgemeine Chemie, 1953; COD 1509153). The relaxed volume is 1.8% larger. In the measured cell, the relaxed fractional coordinates put every atom within 0.05 Å of its measured place."], "notes_on_the_results": {"notes": ["Relaxed AgAlS₂: space group I-42d, 8 atoms in the primitive cell, 21.17 Å³ per atom, 3.90 g/cm³", "Neighbours: Ag has 4 S at 2.55 Å [AgS₄ tetrahedron, angles 105 to 119°]. Al has 4 S at 2.27 Å [AlS₄ tetrahedron]. S has 2 Al at 2.27 Å (117° apart) and 2 Ag at 2.55 Å. The shortest Ag–Ag distance is 3.86 Å, Ag–Al 3.86 Å and Al–Al 3.86 Å.", "Formation energy: −0.800 eV per atom, from fcc Ag (space group Fm-3m), fcc Al (space group Fm-3m) and orthorhombic S₈ (space group Fddd).", "Magnetism: no moments survive from a start with parallel spins.", "Band gap (optB86b-vdW): 1.91 eV, direct, at Γ."]}, "run_times": {"this_calculation": ["VASP, optB86b-vdW single point, 2 runs (8 atoms): 32 s (32 k-points, spin-polarised, light settings) and 60 s (147 k-points) on 16 vCPUs.", "The learned potential PET-OMat, finite-difference Hessian to precondition DFT's relaxation (8 atoms): 12 s on 4 vCPUs (AMD EPYC).", "VASP, optB86b-vdW relaxation (8 atoms, 32 k-points, 3 steps): 68 s on 16 vCPUs (AMD EPYC).", "VASP, optB86b-vdW single point with band energies (8 atoms, 75 k-points, bands at 51 k-points): 52 s on 16 vCPUs (Intel Xeon).", "Together these used 57 vCPU-minutes."]}}